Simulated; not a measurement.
{"formula": "C15H16ClN3O4", "space_group": "P-1", "property": "relaxed structure and formation energy", "method": {"name": "r²SCAN+rVV10", "program": "dft", "known_error": "On molecular and organic crystals with hydrogen in our tests, none with a Hubbard U, it put 14 formation energies 0.1 eV per atom below their measured enthalpies, and made volumes 5% too small, on average. Its competing phases and elements may have used any of our builds. Put on one zero, their energies agreed within 0.13 meV per atom in nine of ten, but about one magnetic run in fifty ended in another state."}, "notes": ["The hull is built from a list of measured and predicted phases of these elements, in the same method. Most of those were relaxed by a learned potential and then loosely by DFT, which in a few left the potential's cell as it was.", "The formation energy leaves out zero-point energy, which matters with so much hydrogen, and in our tests those of compounds rich in N–H bonds lay 0.06 to 0.19 eV per atom below their measured enthalpies.", "The cohesive energy is relative to free atoms, and not to free molecules.", "An organic compound can lie far above the hull and still keep, since its bonds change only over high barriers.", "The groups are judged by their atoms' distances, and leave out bonds to metals.", "A label such as C1 counts that element's sites, in the structure's order.", "The formation energy is relative to graphite, H₂ molecules, O₂ molecules, N₂ molecules and Cl₂ molecules.", "Our list of phases has no other structure of this formula, so none was compared.", "In a crystal of molecules, the gap in r²SCAN+rVV10 was typically 35 to 45% narrower than by G₀W₀ in our tests."], "structure": {"cell": {"a": 8.505, "b": 8.566, "c": 11.506, "alpha": 70.51, "beta": 73.29, "gamma": 73.05}, "sites": [["C", "2i", -0.0065, 0.1123, 0.1118], ["C", "2i", 0.0625, 0.3257, 0.9031], ["C", "2i", 0.1105, 0.2149, 0.0132], ["C", "2i", 0.1682, 0.4256, 0.8136], ["C", "2i", 0.2703, 0.1039, 0.6542], ["C", "2i", 0.262, 0.9975, 0.586], ["C", "2i", 0.2784, 0.3095, 0.2556], ["C", "2i", 0.2698, 0.2046, 0.0315], ["C", "2i", 0.3256, 0.4131, 0.8335], ["C", "2i", 0.3548, 0.1629, 0.2216], ["C", "2i", 0.3801, 0.3021, 0.9413], ["C", "2i", 0.3924, 0.0589, 0.7217], ["C", "2i", 0.3778, 0.8474, 0.5853], ["C", "2i", 0.4462, 0.7169, 0.0416], ["C", "2i", 0.4974, 0.1938, 0.3468], ["H", "2i", 0.0268, 0.865, 0.7964], ["H", "2i", 0.0599, 0.6677, 0.1117], ["H", "2i", 0.0409, 0.9753, 0.1252], ["H", "2i", 0.1285, 0.855, 0.9136], ["H", "2i", 0.1308, 0.5095, 0.7272], ["H", "2i", 0.1673, 0.4012, 0.2321], ["H", "2i", 0.1641, 0.035, 0.5331], ["H", "2i", 0.1788, 0.2219, 0.6547], ["H", "2i", 0.257, -0.0009, 0.1896], ["H", "2i", 0.3362, 0.4212, 0.3751], ["H", "2i", 0.3649, 0.6689, 0.1316], ["H", "2i", 0.3765, 0.7628, 0.5338], ["H", "2i", 0.3908, 0.8505, 0.0024], ["H", "2i", 0.407, 0.1322, 0.7769], ["H", "2i", 0.411, 0.4861, 0.7619], ["H", "2i", 0.4456, 0.6484, 0.9766], ["O", "2i", 0.0159, 0.6849, 0.5244], ["O", "2i", 0.1218, 0.6621, 0.3146], ["O", "2i", 0.1869, 0.8686, 0.3775], ["O", "2i", 0.3063, 0.5769, 0.4547], ["N", "2i", 0.3233, 0.0909, 0.1417], ["N", "2i", 0.3671, 0.3272, 0.3307], ["N", "2i", 0.4925, 0.0902, 0.2796], ["Cl", "2i", 0.1555, 0.6988, 0.4182]], "relaxed_in": "r²SCAN+rVV10", "before_relaxation": {"source": "a measured one from the Crystallography Open Database", "space_group": "P-1", "cell": {"a": 8.635, "b": 8.766, "c": 11.516, "alpha": 70.67, "beta": 73.13, "gamma": 72.68}, "sites": [["C", "2i", 0.0019, 0.1239, 0.1073], ["C", "2i", 0.0759, 0.3252, 0.896], ["C", "2i", 0.1209, 0.2203, 0.0079], ["C", "2i", 0.1822, 0.4181, 0.8057], ["C", "2i", 0.2703, 0.0818, 0.6603], ["C", "2i", 0.2695, 0.9789, 0.5878], ["C", "2i", 0.2707, 0.3096, 0.258], ["C", "2i", 0.2776, 0.2083, 0.0264], ["C", "2i", 0.337, 0.4052, 0.826], ["C", "2i", 0.3532, 0.1698, 0.2203], ["C", "2i", 0.3882, 0.2997, 0.9354], ["C", "2i", 0.3901, 0.0409, 0.7272], ["C", "2i", 0.3898, 0.8373, 0.5826], ["C", "2i", 0.4411, 0.7184, 0.0463], ["C", "2i", 0.4872, 0.201, 0.349], ["H", "2i", 0.017, 0.845, 0.8133], ["H", "2i", 0.0312, 0.6729, 0.1195], ["H", "2i", 0.049, 0.998, 0.1225], ["H", "2i", 0.106, 0.848, 0.9116], ["H", "2i", 0.157, 0.4887, 0.7224], ["H", "2i", 0.172, 0.3831, 0.2376], ["H", "2i", 0.1823, 0.0082, 0.5416], ["H", "2i", 0.1893, 0.1757, 0.6629], ["H", "2i", 0.282, 0.0193, 0.1717], ["H", "2i", 0.325, 0.404, 0.3751], ["H", "2i", 0.365, 0.681, 0.1279], ["H", "2i", 0.3909, 0.7667, 0.5391], ["H", "2i", 0.3937, 0.8343, 0.0109], ["H", "2i", 0.396, 0.103, 0.7778], ["H", "2i", 0.415, 0.4649, 0.763], ["H", "2i", 0.4452, 0.6547, 0.9915], ["O", "2i", 0.0264, 0.7197, 0.5246], ["O", "2i", 0.1099, 0.6598, 0.3275], ["O", "2i", 0.2141, 0.8555, 0.3627], ["O", "2i", 0.2969, 0.5717, 0.4617], ["N", "2i", 0.3299, 0.0979, 0.1376], ["N", "2i", 0.3545, 0.3274, 0.3359], ["N", "2i", 0.4896, 0.1018, 0.278], ["Cl", "2i", 0.1599, 0.7025, 0.4193]]}}, "values": {"formation_energy_eV_per_atom": -0.082, "energy_above_hull_meV_per_atom": 416, "cohesive_energy_eV_per_atom": 4.7, "band_gap_eV": 2.8, "gap_is_direct": false, "least_direct_gap_eV": 2.81, "density_g_per_cm3": 1.52, "volume_Å3_per_atom": 9.47, "magnetic_order": "none", "covalent_groups_of_non_metals_per_formula_unit": {"C15H16N3": 1, "ClO4": 1}, "dimensions_of_bonding": 0, "is_polar": false, "nearest_neighbours_Å": {"H–N": 1.02, "C–H": 1.07, "C–N": 1.34, "C–C": 1.36, "O–Cl": 1.44}, "neighbours": {"C1 and C14": "3 H at 1.09 to 1.10 Å and 1 C at 1.50 Å", "C2, C4, C5, C6, C9 and C13": "1 H at 1.08 to 1.09 Å and 2 C at 1.36 to 1.41 Å (C–C–C 117 to 121°)", "C3 and C11": "3 C at 1.39 to 1.50 Å", "C7 and C12": "1 H at 1.07 to 1.08 Å, 1 C at 1.36 Å and 1 N at 1.37 Å (C–C–N 108 to 118°)", "C8": "2 C at 1.40 and 1.41 Å and 1 N at 1.42 Å", "C10 and C15": "1 C at 1.36 to 1.39 Å and 2 N at 1.34 to 1.40 Å", "H1, H2, H3, H4, H5, H6, H7, H8, H11, H12, H13, H14, H15 and H16": "1 C at 1.07 to 1.10 Å", "H9": "1 N at 1.02 Å, facing 1 O at 2.08 Å (N–H···O 136°)", "H10": "1 N at 1.03 Å, facing 1 O at 1.78 Å (N–H···O 174°)", "O1, O2, O3 and O4": "1 Cl at 1.44 to 1.47 Å", "N1 and N2": "1 H at 1.02 to 1.03 Å and 2 C at 1.34 to 1.42 Å (C–N–C 110 to 116°)", "N3": "3 C (2 at 1.37 and 1 at 1.40 Å)", "Cl": "4 O (1 at 1.44, 2 at 1.45 and 1 at 1.47 Å)"}, "lowest_mixture_of_other_formulas": [{"formula": "C", "share_of_atoms": 0.372}, {"formula": "(NH4)2CO3·H2O", "space_group": "Pnma", "share_of_atoms": 0.218, "formation_energy_eV_per_atom": -0.855, "structure_is_from": "OQMD"}, {"formula": "NH3·H2O", "space_group": "Pbca", "share_of_atoms": 0.179, "formation_energy_eV_per_atom": -0.675}, {"formula": "NH4Cl", "space_group": "P-43m", "share_of_atoms": 0.154, "formation_energy_eV_per_atom": -0.706, "structure_is_from": "the Materials Project"}, {"formula": "H2O", "space_group": "R-3", "share_of_atoms": 0.077, "formation_energy_eV_per_atom": -1.067, "structure_is_from": "the Materials Project"}], "energy_above_that_mixture_meV_per_atom": 416}, "measured": ["Measured at 100 K: a = 8.635 Å, b = 8.766 Å, c = 11.516 Å, α = 70.67°, β = 73.13° and γ = 72.68° (Nichol et al., Acta Crystallographica E, 2011; COD 2230055). The relaxed volume is 3.7% smaller. In the measured cell, the relaxed fractional coordinates put the farthest atom 0.37 Å from its measured place."], "notes_on_the_results": {"notes": ["DFT reaches this structure both by itself and after a learned potential has taken the relaxation's first steps. No distortion of lower symmetry was looked for, except any that an order of spins or orbitals brings, so the crystal may be unstable against one.", "The strongest bonds, judged by their lengths, form separate C₁₅H₁₆N₃ and ClO₄ groups, and the shortest contact between those is H–O at 1.78 Å. Between atoms other than H it is O–N at 2.80 Å.", "No moments survive from a start with parallel spins.", "The band gap is indirect, from the zone-boundary point k = (0.5, 0.5, 0) to Γ. The least direct gap lies at the zone-boundary point k = (0.5, 0.5, 0). Here k is in the reciprocal axes of the conventional cell."]}, "run_times": {"relaxation_and_ground_state": ["The learned potential PET-MAD, first guess at the structure, which DFT may not use (78 atoms): 31 s on 4 vCPUs (Intel Xeon).", "r²SCAN+rVV10 single point, 2 runs (78 atoms, spin-polarised): 18 s (18 k-points) and 24 s (12 k-points) on 16 vCPUs.", "r²SCAN+rVV10 relaxation, 3 runs (78 atoms): from 43 s (60 k-points, 2 steps) to 2.4 min (12 k-points, 22 steps) on 16 vCPUs (Intel Xeon), summing to 4.0 min.", "r²SCAN+rVV10 single point with band energies, 3 runs (78 atoms, 18 k-points): from 10 s (bands at 15 k-points) to 41 s (bands at 31 k-points) on 16 vCPUs, summing to 80 s.", "Together these used 98 vCPU-minutes."]}}